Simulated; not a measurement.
{"formula": "CrP2O7", "space_group": "P2_1", "property": "piezoelectric response", "method": {"name": "r²SCAN+U (U = 1 eV on Cr), from the Berry phases and stresses of strained cells, the Born charges and the vibrations at Γ, at 0 K, with those charges from Berry phases, and with the electronic permittivity in HSE06, in its magnetic order", "program": "dft", "known_error": "In our tests of r²SCAN on three crystals like wurtzite, d₃₃ was 2 to 20% from the measured one, and a soft crystal's coefficients, or those whose electrons' and atoms' parts largely cancel, can be much further off; none of those tests was on a magnet."}, "notes": ["Perturbation theory here doesn't take r²SCAN with spin, so the electronic permittivity, on which k² and g rest in part, is HSE06's. In our tests HSE06's electronic permittivity was 5% below the measured one in MnO, and 7 to 25% below PBEsol+U's in four oxides.", "The coefficients are the independent ones of one domain, in Voigt's notation, with x along a and y in the plane of a and b. e is for a held strain, and d for a free crystal. Both change sign in the inverted crystal.", "The remaining notes are on the crystal's structure and ground state.", "r²SCAN+U can choose the wrong magnetic order, or give one to a crystal that really has none."], "values": {"largest_longitudinal_e_C_per_m2": 0.38, "largest_longitudinal_d_pC_per_N": 3.2, "largest_shear_d_pC_per_N": 7.6, "size_of_hydrostatic_d_pC_per_N": 2.4, "largest_longitudinal_g_mV_m_per_N": 49.4, "largest_thickness_coupling_k2_percent": 1.3, "largest_shear_thickness_coupling_k2_percent": 1.9, "largest_clamped_film_e31f_C_per_m2": 0.42, "largest_harvesting_figure_GPa": 2.4, "e_C_per_m2": {"e14": 0.03, "e16": -0.25, "e21": 0.1, "e22": -0.04, "e23": 0.38, "e25": 0.08, "e34": 0.31, "e36": 0.0}, "d_pC_per_N": {"d14": -0.7, "d16": -4.1, "d21": 0.0, "d22": -3.0, "d23": 5.5, "d25": 2.3, "d34": 4.0, "d36": 1.3}, "elastic_constants_GPa": {"C11": 183, "C12": 34.7, "C13": 46.9, "C22": 112, "C23": 68.0, "C33": 114, "C44": 84.4, "C55": 34.1, "C66": 64.1, "C15": -21.0, "C25": -29.8, "C35": -15.7, "C46": -22.0}}, "structure": {"cell": {"a": 4.726, "b": 7.891, "c": 6.898, "beta": 106.08}, "sites": [["Cr", "2a", 0.2224, 0, 0.229], ["P", "2a", 0.2313, 0.7371, 0.6081], ["P", "2a", 0.3862, 0.315, 0.0031], ["O", "2a", 0.0324, 0.1834, 0.3219], ["O", "2a", 0.1379, 0.8399, 0.4188], ["O", "2a", 0.1406, 0.4448, 0.9545], ["O", "2a", 0.2828, 0.1351, 0.0114], ["O", "2a", 0.4186, 0.8237, 0.1406], ["O", "2a", 0.4211, 0.8639, 0.7756], ["O", "2a", 0.4262, 0.5833, 0.5955]], "relaxed_in": "r²SCAN+U (U = 1 eV on Cr)", "starting_structure": "a calculated one from the Materials Project"}, "ground_state": {"method": "r²SCAN+U", "program": "dft", "energy_above_hull_meV_per_atom": 24, "magnetic_order": "ferromagnetic"}, "notes_on_the_results": {"notes": ["The longitudinal e is largest in size along (x, y, z) = (0.06, 0.57, 0.82), at +0.38 C/m². Of that, −0.24 comes from the electrons with the atoms held, and +0.62 from the atoms' shifts.", "A plate's most nearly longitudinal thickness vibration has a coupling k² of up to 1.3%, with the plate's normal along (x, y, z) = (0.16, 0.44, 0.88). Along it, the static permittivity with the cell held is 7.3, and the stiffness against stretching is 137 GPa. A shear thickness vibration's k² is up to 1.9%, with the normal along (x, y, z) = (0.08, 0.00, 1.00). Its motion is along (x, y, z) = (0.00, 1.00, 0.00), with an e of 0.31 C/m² in size and a stiffness at zero field of 80.8 GPa. The static permittivity along that normal is 6.8.", "In a film that its substrate holds in the plane, the transverse coefficient e₃₁,f, which is the charge on its faces for a stretch in the plane, is up to 0.42 C/m² in size, with the film's normal along b. With that normal, e₃₁,f is +0.42 C/m² for a stretch along (x, y, z) = (0.23, 0.00, 0.97), against +0.09 for one across that. Of the +0.42, −0.23 comes from the electrons with the atoms held, and +0.65 from the atoms' shifts. The harvesting figure e₃₁,f²/ε is up to 2.4 GPa, with the normal along b, where the film's relative permittivity is 8.4.", "In size, the largest longitudinal d is 3.2 pC/N, along (x, y, z) = (0.09, 0.50, 0.86). The largest voltage coefficient g of a plate with electrodes on its faces, which is d over the free crystal's permittivity, both along its normal, is 49.4 mV m/N, along (x, y, z) = (0.06, 0.48, 0.87). The largest shear coefficient of any cut is 7.6 pC/N in size, with the field along (x, y, z) = (0.00, 0.85, 0.53), and the shear in a plane that contains the field. The hydrostatic coefficient, which is the polarisation that an equal pressure on all sides gives, is 2.4 pC/N in size. For a field along the polar axis, in whichever sense gives the larger result, the least of the three principal strain coefficients is −3.0 pC/N.", "For comparison, the crystal was relaxed again and calculated wholly in PBEsol, with a U of 2.8 eV on Cr. Its volume there is 0.9% larger. Its gap on the k-mesh is then 0.49 eV. That gives a largest longitudinal e of 0.40 C/m² and d of 5.2 pC/N. That relaxation, and any run in PBEsol with phonons or Berry phases, count in this record's times, but not in its values.", "The remaining notes are on the crystal's structure and ground state.", "In our tests on oxides of tetravalent or pentavalent Cr, so narrow a gap in r²SCAN with a U was typically a quarter of HSE06's. So it may be several times too narrow, though the only one that we could set against measurement was too wide."]}, "run_times": {"this_property": ["r²SCAN+U finite-difference Γ-point phonons with their ground state (20 atoms, 160 k-points, spin-polarised): 55 s on one H100 GPU.", "r²SCAN+U single point with Berry-phase polarisation, 27 runs (20 atoms, spin-polarised): from 27 s (240 k-points) to 2.8 min (420 k-points) on 16 vCPUs, summing to 26 min.", "r²SCAN+U single point with Berry-phase polarisation, 38 runs (20 atoms, spin-polarised): from 1.7 min to 8.7 min (both of those: 240 k-points) on 4 vCPUs, summing to 2.6 h.", "r²SCAN+U single point with Berry-phase polarisation, 5 runs (20 atoms, spin-polarised): from 5 s (240 k-points) to 7 s (420 k-points) on one H100 GPU, summing to 28 s.", "HSE06 single point (20 atoms, 36 k-points, spin-polarised): 9.5 min on 16 vCPUs (AMD EPYC).", "HSE06 DFPT permittivity and Born charges with their ground state (20 atoms, 36 k-points, further k-points of its own for the field's response, spin-polarised): 9.6 min on 32 vCPUs (Intel Xeon).", "PBEsol+U single point, 12 runs (20 atoms, spin-polarised): from 11 s (20 k-points, light settings) to 89 s (160 k-points) on 4 vCPUs, summing to 7.0 min.", "PBEsol+U search for the lowest filling of the orbitals, 2 runs (20 atoms, 12 k-points, spin-polarised, light settings): 12 to 54 s each on 4 vCPUs (Intel Xeon 6975P-C).", "PBEsol+U relaxation (20 atoms, 72 k-points, spin-polarised, 7 steps): 1.7 min on 4 vCPUs (Intel Xeon 6975P-C).", "PBEsol+U single point with band energies, 3 runs (20 atoms, 160 k-points, spin-polarised): from 75 s (bands at 10 k-points) to 2.2 min (bands at 173 k-points) on 4 vCPUs (Intel Xeon 6975P-C), summing to 4.8 min.", "PBEsol+U DFPT Γ-point phonons, permittivity and Born charges with their ground state (20 atoms, 160 k-points, further k-points of its own for the field's response, spin-polarised): 17 s on one H100 GPU.", "PBEsol+U single point with Berry-phase polarisation, 9 runs (20 atoms, 420 k-points, spin-polarised): 1.8 to 5.8 min each on 4 vCPUs, summing to 32 min.", "Together these used 28 vCPU-hours and 99 s of an H100."]}}